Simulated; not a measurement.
{"formula": "C18H14N2O2", "space_group": "P-1", "property": "Bader charges", "method": {"name": "r²SCAN+rVV10, with Bader's analysis of an all-electron density by linearised augmented plane waves (LAPW), on the structure that was relaxed by PAW", "program": "dft", "known_error": "We give no figure for the error by LAPW, which is used since the crystal has a C–C bond under 1.3 Å. How the electrons of a short C–C bond, triple or double, are divided between its two carbons is sensitive to the method and the basis, so those carbons' own charges are less sure than an element's mean."}, "notes": ["Sites are numbered by element in the order of the structure's list, and are given only where an element's atoms differ by 0.05 e or more.", "A Bader charge is not an oxidation state: in a salt it's usually smaller, and in an alloy it also counts how the atoms share the space.", "Our own script averages the atoms' charges, and gives any maximum of the density on a bond between two like atoms of a non-metal or metalloid to those atoms.", "The remaining notes are on the crystal's structure and ground state.", "In a crystal of molecules, the gap in r²SCAN+rVV10 was typically 35 to 45% narrower than by G₀W₀ in our tests."], "values": {"mean_charges_e": {"C": 0.2, "H": 0.09, "O": -1.15, "N": -1.26}, "charges_of_unlike_sites_e": {"C1": -0.03, "C2": 0.93, "C3": 0.4, "C4": 0.04, "C5": 0.34, "C6": -0.04, "C7": -0.02, "C8": -0.4, "C9": 1.47, "C10": -0.02, "C11": -0.02, "C12": 0.0, "C13": 0.49, "C14": -0.01, "C15": 0.45, "C16": 0.0, "C17": -0.02, "C18": -0.02, "H1": 0.19, "H2": 0.05, "H3": 0.04, "H4": 0.05, "H5": 0.02, "H6": 0.06, "H7": 0.05, "H8": 0.46, "H9": 0.08, "H10": 0.03, "H11": 0.02, "H12": 0.1, "H13": 0.05, "H14": 0.06, "O1": -1.06, "O2": -1.24}, "mean_basin_volumes_Å3": {"C": 10.3, "H": 6.2, "O": 15.5, "N": 12.1}}, "structure": {"cell": {"a": 5.425, "b": 8.504, "c": 14.934, "alpha": 84.85, "beta": 86.51, "gamma": 74.69}, "sites": [["C", "2i", 0.0318, 0.3809, 0.3884], ["C", "2i", 0.0547, 0.8609, 0.2786], ["C", "2i", 0.0649, 0.1118, 0.3415], ["C", "2i", 0.07, 0.1812, 0.0871], ["C", "2i", 0.109, 0.6808, 0.1632], ["C", "2i", 0.1545, 0.2525, 0.3372], ["C", "2i", 0.1427, 0.9017, 0.6006], ["C", "2i", 0.1701, 0.1808, 0.013], ["C", "2i", 0.1628, 0.0839, 0.7902], ["C", "2i", 0.1795, 0.6296, 0.5559], ["C", "2i", 0.224, 0.713, 0.2381], ["C", "2i", 0.2188, 0.5471, 0.1146], ["C", "2i", 0.2281, 0.0565, 0.5935], ["C", "2i", 0.2639, 0.7711, 0.5504], ["C", "2i", 0.2921, 0.1907, 0.924], ["C", "2i", 0.4552, 0.613, 0.2656], ["C", "2i", 0.4518, 0.4451, 0.1433], ["C", "2i", 0.4299, 0.5227, 0.7828], ["H", "2i", -0.0199, 0.1828, 0.1526], ["H", "2i", 0.0989, 0.4907, 0.3839], ["H", "2i", 0.1288, 0.5211, 0.057], ["H", "2i", 0.2308, 0.1053, 0.5233], ["H", "2i", 0.2745, 0.5292, 0.5158], ["H", "2i", 0.3195, 0.2593, 0.2937], ["H", "2i", 0.2502, 0.6037, 0.7611], ["H", "2i", 0.3291, 0.9955, 0.2474], ["H", "2i", 0.3683, 0.2986, 0.9156], ["H", "2i", 0.4209, 0.0341, 0.6188], ["H", "2i", 0.4248, 0.7813, 0.5055], ["H", "2i", 0.4524, 0.083, 0.9151], ["H", "2i", 0.4606, 0.6626, 0.8923], ["H", "2i", 0.4548, 0.362, 0.6762], ["O", "2i", 0.0557, 0.1876, 0.6383], ["O", "2i", 0.3426, 0.9617, 0.7893], ["N", "2i", 0.1203, 0.1981, 0.8519], ["N", "2i", 0.185, 0.9817, 0.2913]], "relaxed_in": "r²SCAN+rVV10", "starting_structure": "a measured one from the Crystallography Open Database"}, "ground_state": {"method": "r²SCAN+rVV10", "program": "dft", "energy_above_hull_meV_per_atom": 267, "magnetic_order": "none"}, "notes_on_the_results": {"notes": ["The DFT code warned that the density is so flat near the carbons of a short C–C bond that a maximum could easily appear or vanish there, and that even a small error or strain could then change such an atom's charge by over 1 e.", "The remaining notes are on the crystal's structure and ground state.", "Its volume ends 6% smaller than in the measured structure from which it began. The calculation leaves out thermal and zero-point expansion."]}, "run_times": {"this_property": ["r²SCAN+rVV10 all-electron LAPW single point with Bader charges (72 atoms, 80 k-points): 16 min on 16 vCPUs (Intel Xeon)."]}}